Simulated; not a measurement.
{"formula": "LiWCl6", "space_group": "P1", "property": "band gap", "method": {"name": "HSE06, without phonons or spin–orbit coupling", "program": "dft", "known_error": "In our one test on a magnet of a 4d or 5d metal HSE06's gap was about 2 eV wider than the measured one, and in 44 magnetic insulators of 3d metals it missed by 0.7 eV on average."}, "notes": ["Those differ slightly, which adds to the error of any difference between the runs, and can by itself fail a check.", "The least direct gap is taken within one spin.", "HSE06's band edges were sought on its k-mesh, at points where the ground state's bands lie at or near their edges, and where its own levels pointed to a narrower gap. So a place that symmetry doesn't fix is usually taken from those bands, and is only rough.", "Spin–orbit coupling, which is left out, may change this gap.", "An atomic sphere holds only a third to three quarters of a 4d or 5d ion's spin.", "Coordinates of k are in the reciprocal axes of the conventional cell.", "The remaining notes are on the crystal's structure and ground state.", "The magnetic orders were compared without spin–orbit coupling, which is strong on W, and can change which is lowest.", "r²SCAN+U+rVV10 can choose the wrong magnetic order, or give one to a crystal that really has none.", "A U can give moments to a compound with one d electron that really has none, as it does the metal SrVO₃, and VO₂, whose ions really pair.", "With a U, an order of the d orbitals can distort a crystal far more than it really does."], "caution": "The crystal's structure or ground state is in some doubt; see the notes after the results.", "structure": {"cell": {"a": 9.11, "b": 9.119, "c": 9.122, "alpha": 84.92, "beta": 85.06, "gamma": 85.02}, "sites": [["Li", "1a", 0, 0, 0], ["Li", "1a", 0.001, 0.4988, 0.5034], ["Li", "1a", 0.5013, 0.4984, 0.9988], ["Li", "1a", 0.8373, 0.3335, 0.8373], ["W", "1a", 0.1697, 0.6642, 0.17], ["W", "1a", 0.1837, 0.1577, 0.6628], ["W", "1a", 0.662, 0.1584, 0.1841], ["W", "1a", 0.6627, 0.6799, 0.6627], ["Cl", "1a", 0.089, 0.4317, 0.246], ["Cl", "1a", 0.0922, 0.2417, 0.9022], ["Cl", "1a", 0.098, 0.9259, 0.7473], ["Cl", "1a", 0.0997, 0.7358, 0.4097], ["Cl", "1a", 0.2355, 0.0856, 0.4328], ["Cl", "1a", 0.2413, 0.9018, 0.0972], ["Cl", "1a", 0.2464, 0.5805, 0.9364], ["Cl", "1a", 0.251, 0.3985, 0.5888], ["Cl", "1a", 0.4048, 0.0955, 0.7546], ["Cl", "1a", 0.4064, 0.5923, 0.2429], ["Cl", "1a", 0.4299, 0.2429, 0.0992], ["Cl", "1a", 0.432, 0.7319, 0.5916], ["Cl", "1a", 0.5893, 0.9283, 0.2362], ["Cl", "1a", 0.5901, 0.7468, 0.9036], ["Cl", "1a", 0.5947, 0.4316, 0.7456], ["Cl", "1a", 0.6004, 0.2492, 0.4053], ["Cl", "1a", 0.7444, 0.0908, 0.9361], ["Cl", "1a", 0.7459, 0.5945, 0.4309], ["Cl", "1a", 0.7466, 0.3979, 0.093], ["Cl", "1a", 0.7544, 0.9009, 0.5999], ["Cl", "1a", 0.9023, 0.5882, 0.747], ["Cl", "1a", 0.9034, 0.0842, 0.2504], ["Cl", "1a", 0.9356, 0.2412, 0.5948], ["Cl", "1a", 0.9372, 0.7431, 0.0887]], "relaxed_in": "r²SCAN+U+rVV10 (U = 3 eV on W)", "starting_structure": "a measured one from the Crystallography Open Database"}, "values": {"band_gap_eV": 1.22, "gap_type": "indirect, but nearly direct", "valence_top_at": "near k = (−0.1, 0.27, 0.31)", "conduction_bottom_at": "Γ", "least_direct_gap_eV": 1.24, "least_direct_gap_at": "Γ", "band_gap_with_spin_orbit_eV": null, "sizes_of_the_largest_moments_within_atomic_spheres_μB": {"W": 0.6}}, "ground_state": {"method": "r²SCAN+U+rVV10", "program": "dft", "energy_above_hull_meV_per_atom": 0, "band_gap_eV": 1.22, "band_gap_with_spin_orbit_eV": 1.18, "magnetic_order": "ferrimagnetic", "kind_of_order_is_decided_in_this_method": false}, "notes_on_the_results": {"notes": ["At their nearest, the two edges' k-points lie 0.29 Å⁻¹ apart.", "Both edges belong to the majority spin.", "HSE06 with spin–orbit coupling isn't set up here for magnets. The change that the coupling makes in r²SCAN+U+rVV10 would leave a gap of 1.18 eV, but what it does to this partly filled shell there needn't hold in HSE06.", "The remaining notes are on the crystal's structure and ground state.", "The crystal's structure is within 0.1 Å of space group R3.", "The crystal's relaxation began in space group R3 with 32 atoms in the primitive cell, and didn't keep that symmetry.", "Learned potentials relaxed some other structures of this formula and put them higher, and DFT didn't calculate them, so one may still be lower.", "The gap in r²SCAN+U+rVV10 may be too narrow, but a U on Mo or W can also open a gap in a crystal that is really a metal."]}, "run_times": {"this_property": ["HSE06 single point with band energies (32 atoms, 12 k-points, bands at 7 k-points, spin-polarised): 3.2 min on 32 vCPUs (AMD EPYC).", "PBEsol+U single point, 2 runs (32 atoms, 4 k-points, spin-polarised): 24 to 42 s each on 4 vCPUs (AMD EPYC).", "PBEsol+U search for the lowest filling of the orbitals (32 atoms, 4 k-points, spin-polarised, light settings): 4.4 min on 4 vCPUs (AMD EPYC).", "HSE06 single point with band energies (32 atoms, 12 k-points, bands at 7 k-points, spin-polarised): 16 min on 32 vCPUs (AMD EPYC).", "Together these used 11 vCPU-hours."]}}